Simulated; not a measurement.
{"formula": "TiTa3(PO4)6", "space_group": "P1", "property": "band gap and magnetic moments under pressure", "method": {"name": "r²SCAN+U (U = 1.4 eV on Ti), from cells of slightly less and more volume with the shape and atoms relaxed, at 0 K", "program": "dft", "known_error": "In our tests of r²SCAN on nine mostly stiff crystals without moments, the gap's dE/d ln V was on average 1.0 eV from the measured one and its dE/dP 7 meV per GPa, though a soft crystal's error per GPa can be many times that, and those tests say nothing of a magnet's slopes."}, "notes": ["The slopes leave out spin–orbit coupling, which can change them.", "The remaining notes are on the crystal's structure and ground state.", "r²SCAN+U can choose the wrong magnetic order, or give one to a crystal that really has none.", "A U can give moments to a compound with one d electron that really has none, as it does the metal SrVO₃, and VO₂, whose ions really pair.", "With a U, an order of the d orbitals can distort a crystal far more than it really does."], "caution": "The crystal's structure or ground state is in some doubt; see the notes after the results.", "values": {"gap_slope_with_pressure_meV_per_GPa": null, "gap_slope_with_log_volume_eV": null, "least_direct_gap_slope_with_log_volume_eV": null, "log_moment_slope_with_log_volume": null, "hydrostatic_bulk_modulus_GPa": null}, "structure": {"cell": {"a": 8.674, "b": 8.681, "c": 8.935, "alpha": 90.17, "beta": 118.78, "gamma": 119.96}, "sites": [["Ti", "1a", 0, 0, 0], ["Ta", "1a", 0.0007, 0.4995, 0.4998], ["Ta", "1a", 0.5689, 0.2837, 0.852], ["Ta", "1a", 0.5692, 0.7844, 0.3498], ["P", "1a", 0.0673, 0.3935, 0.1716], ["P", "1a", 0.0683, 0.1753, 0.6795], ["P", "1a", 0.5015, 0.1079, 0.1752], ["P", "1a", 0.5064, 0.8913, 0.6811], ["P", "1a", 0.7836, 0.6737, 0.1735], ["P", "1a", 0.7883, 0.6131, 0.6794], ["O", "1a", 0.0561, 0.1583, 0.8396], ["O", "1a", 0.0558, 0.217, 0.1468], ["O", "1a", 0.0721, 0.4373, 0.341], ["O", "1a", 0.0899, 0.3568, 0.6435], ["O", "1a", 0.2667, 0.1903, 0.7069], ["O", "1a", 0.2746, 0.5639, 0.2001], ["O", "1a", 0.287, 0.7307, 0.6411], ["O", "1a", 0.3152, 0.0958, 0.1545], ["O", "1a", 0.4932, 0.928, 0.2], ["O", "1a", 0.5054, 0.8605, 0.5104], ["O", "1a", 0.5178, 0.0742, 0.7072], ["O", "1a", 0.5211, 0.1376, 0.0129], ["O", "1a", 0.6301, 0.4939, 0.01], ["O", "1a", 0.633, 0.4415, 0.706], ["O", "1a", 0.6399, 0.7109, 0.1994], ["O", "1a", 0.6502, 0.6402, 0.5069], ["O", "1a", 0.6803, 0.8964, 0.844], ["O", "1a", 0.7116, 0.2695, 0.3456], ["O", "1a", 0.8701, 0.0081, 0.5071], ["O", "1a", 0.8778, 0.3835, 0.0092], ["O", "1a", 0.9014, 0.6303, 0.3424], ["O", "1a", 0.917, 0.5592, 0.6466], ["O", "1a", 0.9397, 0.7852, 0.8403], ["O", "1a", 0.9412, 0.837, 0.1536]], "relaxed_in": "r²SCAN+U (U = 1.4 eV on Ti)", "starting_structure": "a guess, made by putting other elements into another crystal's structure, and relaxing or resizing it with learned potentials"}, "ground_state": {"method": "r²SCAN+U", "program": "dft", "energy_above_hull_meV_per_atom": 0, "band_gap_eV": 1.19, "band_gap_with_spin_orbit_eV": 1.11, "magnetic_order": "ferromagnetic", "kind_of_order_is_decided_in_this_method": false}, "notes_on_the_results": {"notes": ["Under pressure the cell's shape doesn't follow smoothly, so the numbers that follow may be far off, and don't count as results. With 2% less and more volume (steps of 0.02 in ln V), and the shape and atoms relaxed, in the same magnetic order, the pressure changes by +1.26 and −1.62 GPa, which is a bulk modulus of 71.9 GPa. Each 1% of volume changes a by 0.09%, b by 0.13% and c by 0.52%, and the angles too. The r²SCAN+U gap changes by −5 meV when squeezed and by +37 meV when stretched. Those make no single slope. The squeezed side alone gives a dE/d ln V of 0.26 eV and the stretched side 1.83, and neither counts as a result. The least direct gap changes by −10 meV when squeezed and by +41 meV when stretched. Those make no single slope. The squeezed side alone gives a dE/d ln V of 0.48 eV and the stretched side 2.03, and neither counts as a result. The moments are too weak for a slope, at 0.032 μB per atom. From the squeezed cell to the stretched one, the integral of the spin density's size is 0.032, 0.032 and 0.032 μB per atom.", "The remaining notes are on the crystal's structure and ground state.", "The crystal's structure is within 0.1 Å of space group R3.", "The crystal's relaxation began in space group R3 with 34 atoms in the primitive cell, and didn't keep that symmetry.", "The magnetic order is undecided, since the lowest states are too close to rank with confidence. The spins lie 8.7 Å or more apart and hardly couple, so they would be paramagnetic at all but the lowest temperatures."]}, "run_times": {"this_property": ["r²SCAN+U relaxation in a fixed cell, 11 runs (34 atoms, 108 k-points, spin-polarised): from 2.4 min (1 step) to 18 min (14 steps) on 16 vCPUs (AMD EPYC), summing to 2.0 h.", "r²SCAN+U single point with band energies, 3 runs (34 atoms, 108 k-points, spin-polarised): from 1.8 min to 3.0 min (both of those: bands at 50 k-points) on 16 vCPUs (AMD EPYC), summing to 7.5 min.", "Together these used 33 vCPU-hours."]}}